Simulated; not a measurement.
{"formula": "Cu3NbTeSe3", "space_group": "R3m", "property": "quasiparticle band gap", "method": {"name": "G₀W₀ from r²SCAN with the DFT code's correction for the incomplete basis, without phonons or spin–orbit coupling, but for the values that name the coupling", "program": "The DFT code, with the basis correction from", "known_error": "In our tests on 40 compounds of Cu, G₀W₀ from r²SCAN with the basis correction and the self-energy's diagonal alone missed 26 measured band gaps by 0.3 eV on average (by 14% in the median) and by 0.8 at worst, and was too wide in 6 and too narrow in 20. It lay from 0.19 eV below to 0.78 eV above the 14 measured optical gaps, which excitons can lower, and differed from them by 7% in the median. Spin–orbit coupling was included in those tests."}, "notes": ["For the gap with spin–orbit coupling, each band edge is moved as the coupling moves it in r²SCAN.", "Coordinates of k are in the reciprocal axes of the conventional cell."], "values": {"band_gap_eV": 2.05, "gap_type": "indirect", "valence_top_at": "zone-boundary point k = (0, 1, 0.5)", "conduction_bottom_at": "zone-boundary point k = (0.5, 0, 0.5)", "least_direct_gap_eV": 2.52, "least_direct_gap_at": "zone-boundary point k = (0.5, 0, 0.5)", "numerical_error_eV": 0.26, "quasiparticle_weight_at_valence_top": 0.73, "quasiparticle_weight_at_conduction_bottom": 0.74, "gap_between_the_same_states_in_r²SCAN_eV": 1.35, "gap_between_the_same_states_with_bare_exchange_eV": null, "band_gap_with_spin_orbit_eV": 1.98, "least_direct_gap_with_spin_orbit_eV": 2.51}, "structure": {"cell": {"a": 8.19, "c": 9.767}, "sites": [["Cu", "9b", 0.165, 0.835, 0], ["Nb", "3a", 0, 0, 0.1674], ["Te", "3a", 0, 0, 0.4388], ["Se", "9b", 0.1711, 0.8289, 0.7498]], "relaxed_in": "r²SCAN", "starting_structure": "a calculated one from the Open Quantum Materials Database"}, "ground_state": {"method": "r²SCAN", "program": "dft", "energy_above_hull_meV_per_atom": 0, "band_gap_eV": 1.35, "band_gap_with_spin_orbit_eV": 1.29, "magnetic_order": "none"}, "notes_on_the_results": {"notes": ["On 80 k-points, with the screening and the empty bands cut off at 100 eV, G₀W₀'s gap is an unconverged 1.98 eV between the final edge states. Extrapolating the mesh, from 32 and 80 points, changes that by 0.00 eV. The DFT code's own correction for the incomplete basis, taken from two further runs on that finer mesh, one without it and one with it and with the program's own choice of bands and screening cutoff, changes it by +0.06 eV. An edge lies between the mesh's points, where the correction is interpolated. The numerical error is about ±0.26 eV, mostly from the basis. The basis's share of that error isn't measured for this crystal, but is taken as 40% of the correction, and at least 0.25 eV.", "An edge lies at a k-point that only the coarser mesh has, so the gap with bare exchange isn't given.", "The compact d levels of Cu converge very slowly with the basis in GW, so where they form a band edge, the gap rests on the DFT code's correction for that basis, and may be off by a few tenths of an eV.", "As is usual, this G₀W₀ takes only the self-energy's diagonal, and linearises the quasiparticle equation. The weights Z are from the runs without the basis correction.", "The DFT code gives the quasiparticle levels and their correction for the basis, and our own scripts extrapolate them in k-points and interpolate them onto a denser mesh of k-points."]}, "run_times": {"this_property": ["G₀W₀@r²SCAN quasiparticle energies with their ground state (8 atoms, 32 k-points, 496 bands, 100 eV screening cutoff): 44 s on 4 vCPUs (Intel Xeon).", "G₀W₀@r²SCAN quasiparticle energies with their ground state (8 atoms, 80 k-points, 496 bands, 100 eV screening cutoff): 32 s on 16 vCPUs (AMD EPYC).", "r²SCAN single point with band energies (8 atoms, 54 k-points, bands at 11 k-points): 10 s on 4 vCPUs (Intel Xeon).", "G₀W₀@r²SCAN quasiparticle energies without the basis correction, with their ground state (8 atoms, 80 k-points, 496 bands, 100 eV screening cutoff): 2.2 min on 4 vCPUs (Intel Xeon).", "G₀W₀@r²SCAN quasiparticle energies with the basis correction, with their ground state (8 atoms, 80 k-points, 335 bands, 100 eV screening cutoff): 2.3 min on 4 vCPUs (Intel Xeon).", "r²SCAN+SOC single point with band energies (8 atoms, 54 k-points, with a search for the band edges over many further k-points): 7 s on 16 vCPUs (AMD EPYC).", "Together these used 32 vCPU-minutes."]}}